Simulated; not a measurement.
{"material": "amorphous Sb₃₉Ge₂₂Te₃₉", "nominal_atomic_percent": {"Ge": 22.0, "Sb": 39.0, "Te": 39.0}, "how_its_cells_were_made": "A learned potential (a NEP) cooled 6 melts of about 100 atoms (starting temperature 1200 K) at 0.7 to 6.3 K/ps, under 0.3 GPa, and another, PET-MAD, annealed them. VASP, in r²SCAN+rVV10 without spin, then relaxed each glass's atoms and volume at 0 K. The melts were cooled under a load, which was chosen to bring six trial glasses near their measured densities. So fast a quench leaves more disorder than a real glass has, and the composition may really crystallise or unmix.", "cell": "Number 2 of 6. One cell's values scatter about the glass's.", "atoms_in_the_cell": {"Ge": 22, "Sb": 40, "Te": 40}, "structure": {"method": "A learned potential's quench, last relaxed in r²SCAN+rVV10 by our DFT code.", "cubic_cell_side_angstrom": 14.948, "positions_angstrom": {"Ge": [[8.32, 1.4, 2.08], [2.15, 11.53, 13.4], [7.41, 8.18, 7.06], [10.8, 4.24, 2.41], [3.14, 0.23, 13.42], [1.78, 2.64, 3.06], [3.73, 12.03, 7.96], [12.98, 1.17, 4.48], [4.73, 0.97, 5.63], [7.91, 2.64, 4.55], [2.41, 6.28, 3.27], [4.97, 7.74, 14.83], [14.69, 2.01, 11.79], [0.98, 9.44, 12.72], [9.99, 9.58, 3.47], [5.89, 3.29, 14.17], [6.63, 14.32, 5.82], [10.99, 7.02, 14.13], [7.18, 13.56, 12.83], [5.54, 12.17, 6.21], [9.69, 11.6, 4.94], [10.55, 10.63, 1.28]], "Sb": [[7.77, 10.82, 6.64], [7.18, 3.09, 7.35], [13.27, 5.82, 5.0], [13.76, 10.72, 11.75], [7.85, 9.51, 10.52], [1.54, 1.36, 0.31], [14.46, 14.24, 12.0], [4.5, 6.05, 7.2], [6.7, 6.82, 4.75], [9.04, 5.81, 10.45], [14.12, 8.09, 8.46], [1.07, 6.69, 10.02], [12.37, 8.37, 10.71], [11.34, 8.11, 5.31], [5.57, 0.34, 9.74], [0.07, 3.49, 14.04], [12.01, 12.42, 6.05], [14.27, 14.58, 14.9], [2.48, 9.16, 10.5], [10.36, 1.01, 13.2], [1.74, 5.35, 7.55], [8.96, 14.37, 0.22], [9.55, 8.05, 8.7], [7.4, 9.05, 3.07], [14.5, 10.58, 2.19], [2.21, 5.32, 13.2], [6.4, 5.02, 11.41], [4.97, 3.89, 9.16], [7.83, 0.34, 7.97], [13.72, 2.28, 8.21], [6.05, 4.19, 3.14], [1.18, 14.01, 5.59], [5.19, 13.98, 14.64], [8.34, 10.51, 14.6], [8.57, 13.91, 4.05], [11.39, 14.49, 9.38], [8.41, 12.03, 9.21], [4.36, 11.65, 3.87], [2.22, 13.52, 11.56], [0.47, 7.44, 14.48]], "Te": [[5.19, 7.49, 12.15], [6.79, 12.46, 2.38], [0.84, 7.16, 5.44], [0.4, 4.72, 2.18], [10.93, 13.48, 12.02], [12.14, 1.98, 2.14], [1.91, 11.27, 5.93], [1.2, 2.7, 9.67], [3.68, 4.04, 4.72], [13.4, 9.99, 5.38], [7.62, 1.24, 12.26], [14.0, 13.8, 3.65], [11.03, 0.86, 6.13], [12.0, 6.36, 1.62], [11.12, 13.18, 1.6], [7.78, 7.76, 0.54], [11.35, 11.57, 8.72], [0.51, 10.99, 9.46], [12.72, 9.62, 0.12], [3.38, 14.46, 3.71], [9.78, 4.62, 4.76], [12.77, 5.61, 7.8], [0.2, 2.38, 5.43], [9.51, 3.58, 8.9], [13.23, 6.41, 12.54], [4.55, 11.19, 14.34], [9.93, 9.67, 12.46], [9.71, 4.75, 13.25], [12.29, 2.49, 10.76], [4.06, 5.17, 0.46], [1.76, 8.87, 1.94], [4.0, 2.47, 12.36], [5.68, 12.58, 10.57], [5.22, 8.54, 8.49], [14.13, 14.38, 8.58], [8.73, 3.84, 0.84], [4.33, 8.31, 4.61], [3.39, 14.82, 7.81], [5.63, 1.65, 1.57], [1.16, 12.57, 0.71]]}}, "density": {"method": "The volume that VASP's r²SCAN+rVV10 gave after the learned potential's quench.", "known_error": "It was about 4% under the measured density in 32 chalcogenide glasses and films.", "g_per_cm3": 5.75}, "thermal_conductivity": {"method": "Calculated by the harmonic theory of Allen and Feldman, in r²SCAN+rVV10 without spin, by our plane-wave PAW DFT code. That relaxed the cell's atoms again at its volume, to 0.003 eV/Å, and found its force constants by perturbation theory, at 300 eV and Γ. They were interpolated to 4×4×4 wavevectors. The long-ranged forces of the Born charges are left out in this cell, where the filled and empty levels at that k-point, which may be a defect's, lie within 0.5 eV, and the levels there are smeared by 0.05 eV. A mode's diffusivity sums its couplings to the others by the heat flux, and we gave that sum's delta function a Gaussian's standard deviation of 0.29 meV, which is four spacings of the lower half of the modes. The modes have Bose–Einstein statistics, and the structure is frozen at every temperature. Anharmonicity, the long free paths of sound waves, any electrons' heat and a film's interfaces are left out.", "known_error": "It usually reads low, and it failed its check on changes. For about 35 chalcogenide glasses and films at room temperature, it gave a median of about 0.75 of the measured value, and 0.6 to 1.15 for eight in ten. Most bulk selenides read about 0.7, as did Ge₂Sb₂Te₅, the best-measured film, while one laboratory's films and two Te-rich glasses mostly read high. It followed the changes among bulk Ge–Ga–Se glasses, but among like tellurides it did worse than assuming none. Other temperatures are unchecked, and many such glasses soften or crystallise below 600 K.", "cautions": ["Some of these results are doubtful; see the notes after them."], "at_300_k_w_per_m_k": 0.16, "along_x_y_and_z_at_300_k_w_per_m_k": [0.157, 0.15, 0.173], "by_temperature_w_per_m_k": {"100 K": 0.15, "150 K": 0.156, "200 K": 0.158, "250 K": 0.159, "300 K": 0.16, "400 K": 0.16, "500 K": 0.161, "600 K": 0.161}, "notes_on_the_results": {"cautions": ["In this cell, some interpolated modes away from Γ are imaginary, and are left out."]}}, "notes_on_the_results": {"remarks": ["3 of the 6 melts showed Bragg peaks at first, and ended amorphous only when cooled again, faster."]}, "run_times": ["r²SCAN+rVV10 relaxation, perturbation theory and Allen–Feldman sums in our DFT code (102 atoms): 2,903 s on 16 vCPUs (AMD EPYC)."]}